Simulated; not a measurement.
{"formula": "Tl2NpCl6", "space_group": "P2_1/c", "property": "electric field gradients and quadrupole couplings", "method": {"name": "r²SCAN+U (U = 1 eV on Np)", "program": "dft", "known_error": "In our tests on 74 crystals, none a known magnet or with a U, 83 quadrupole couplings lay typically 10% from the measured ones, but small ones can be far off, and in four salts with nearly degenerate d orbitals Fe's Mössbauer splittings were mostly 1.6 to 3 times too large."}, "notes": ["The gradients are for atoms at rest. Vzz is the tensor's principal value of largest size. A coupling is the size of eQVzz/h, for the isotope's tabulated quadrupole moment Q (Stone, IAEA, INDC(NDS)-0833, 2021). A site's number counts its element's sites in the structure's order.", "Spin–orbit coupling is left out, which can move the gradients at and beside Tl and Np. In our tests it moved some heavy elements' by next to nothing, and Bi's in Bi₂Se₃ by over half.", "We haven't compared a gradient at Tl with measurement, so the known error doesn't cover it.", "The gradients are those of the magnetic state, whose order, uneven filling of the orbitals or slight distortion can give a site a gradient or an asymmetry that the structure's symmetry forbids. Where it makes a site's atoms differ, the largest is given. An NQR line leaves out the hyperfine field of that order, which would split it.", "The remaining notes are on the crystal's structure and ground state.", "The ground state's moments on neptunium are the spins alone, without the orbital moments that spin–orbit coupling brings. The real moments on neptunium, and their order, may be quite different, or they may vanish.", "With spin–orbit coupling a gap in r²SCAN+U is usually too narrow, so it needn't be nearer the real one than the gap without.", "r²SCAN+U can choose the wrong magnetic order, or give one to a crystal that really has none."], "caution": "Some of these results are doubtful; see the notes after them.", "structure": {"cell": {"a": 7.154, "b": 8.202, "c": 12.021, "beta": 123.49}, "sites": [["Tl", "4e", 0.2761, 0.087, 0.7455], ["Np", "2a", 0, 0, 0], ["Cl", "4e", 0.1533, 0.0314, 0.2525], ["Cl", "4e", 0.2207, 0.7263, 0.0501], ["Cl", "4e", 0.3465, 0.1646, 0.0399]], "relaxed_in": "r²SCAN+U (U = 1 eV on Np)", "starting_structure": "a calculated one from the Alexandria database"}, "values": {"sites": {"Tl": {"Vzz_1e21_V_per_m2": -2.18, "asymmetry": 0.58}, "Np": {"Vzz_1e21_V_per_m2": null}, "Cl1": {"Vzz_1e21_V_per_m2": 3.12, "asymmetry": 0.96, "Vzz_axis": "towards a neighbouring Np", "isotope": "35Cl", "quadrupole_coupling_size_MHz": 6.16, "highest_NQR_line_MHz": 3.52}, "Cl2": {"Vzz_1e21_V_per_m2": 4.17, "asymmetry": 0.8, "Vzz_axis": "towards a neighbouring Np", "isotope": "35Cl", "quadrupole_coupling_size_MHz": 8.24, "highest_NQR_line_MHz": 4.54}, "Cl3": {"Vzz_1e21_V_per_m2": 2.9, "asymmetry": 0.54, "Vzz_axis": "towards a neighbouring Np", "isotope": "35Cl", "quadrupole_coupling_size_MHz": 5.72, "highest_NQR_line_MHz": 3.0}}}, "ground_state": {"method": "r²SCAN+U", "program": "dft", "energy_above_hull_meV_per_atom": 0, "magnetic_order": "ferromagnetic", "kind_of_order_is_decided_in_this_method": false}, "notes_on_the_results": {"notes": ["In 10²¹ V/m², Vzz comes out as +2.47 (asymmetry 0.72) at Np. That isn't given as a value, since the f shell may be partly filled, and this calculation can't be relied on for which of its orbitals are filled.", "By Löwdin's projections, Cl1's p orbital along the axis of Vzz holds 1.73 electrons, and the two across it 1.81 each on average; Cl2's p orbital along the axis of Vzz holds 1.72 electrons, and the two across it 1.83 each on average; Cl3's p orbital along the axis of Vzz holds 1.73 electrons, and the two across it 1.81 each on average. These counts move charge from anions to cations, so they compare only between sites with like neighbours, and to about 0.03 electron. In our tests an imbalance of under 0.2 electron followed the gradient poorly.", "Where the asymmetry is near 1, Vzz's sign and axis say little.", "The remaining notes are on the crystal's structure and ground state.", "The magnetic order is undecided, since the lowest states are too close to rank with confidence. The spins lie 7.2 Å or more apart and hardly couple, so they would be paramagnetic at all but the lowest temperatures.", "The gap depends on the order: in r²SCAN+U and on the same k-points, another state, with opposed spins and no net moment, has a gap that is 0.08 eV wider.", "The electrons with a U may settle in several states, and this is the lowest that a search found in this cell."]}, "run_times": {"this_property": ["r²SCAN+U single point with electric field gradients (18 atoms, 72 k-points, spin-polarised): 46 s on 16 vCPUs (Intel Xeon).", "r²SCAN+U single point (18 atoms, 72 k-points, spin-polarised): 1.8 min on 16 vCPUs (Intel Xeon).", "Together these used 42 vCPU-minutes."]}}